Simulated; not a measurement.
{"layers_of": "CH", "formula": "CH", "series": "Only the coverage changes.", "face": "Mo₅Si₃(110)", "about": "Part of a network of reactions for the thermal atomic layer deposition of Mo5Si3 on itself. The slab was cut from the crystal at rev-vdW-DF2's lattice (a = 9.661, c = 4.905 Å), and is 6.8 Å thick, with its lowest 39% of atoms held and Si outermost. In rev-vdW-DF2 it had the lowest surface energy of 18 endings of 3 low-index faces that aren't polar, each in its smallest cell, at chemical potentials midway between those of the film's equilibria with its two neighbouring solids. In rev-vdW-DF2's tests of this slab with Cl, CO and an adatom, a finer k-mesh than the energies' moved an energy of adsorption by up to 0.01 eV (0.7%), a wider cell (where the site was the same) by 0.010 eV (0.5%), and more held layers by 0.11 eV (5.8%), where the percentages are of those energies' mean size.", "method": "Plane-wave PAW DFT in our DFT code. rev-vdW-DF2 made the structures and vibrations, from starts that learned potentials proposed, and r²SCAN+rVV10, optB88-vdW and RPBE are single points on those structures. optB88-vdW is close kin to rev-vdW-DF2, so their agreement shows little. RPBE has no dispersion, so it binds large fragments too weakly, to the slab and to each other. A star marks what is adsorbed. Energies are electronic, with no zero-point energy unless they say so. PET-MAD ran with D3 dispersion. The slab is Mo30Si24, with its lowest 21 atoms held, in a cell of 1.01 nm² by 22.5 Å, with a dipole correction. Its k-mesh is 2×2 shifted for structures and 3×3 for energies, which are extrapolated from a Gaussian smearing of 0.2 eV. Each energy had a search for lower electronic states. rev-vdW-DF2's also tested for a magnet, and the other methods have spin only where it found one. Each layer is the lowest that was found with every copy whole and touching the slab, and with no atom of the slab over about 1.8 Å from its site. It has to repeat with the cell, so an order that doesn't fit is missed. Copies may not come within bonding distance, of about 1.25 single bonds, except by metal, Si or B atoms, or as bare P. Nothing here tests a layer against breaking up, or against a compound of the film.", "known_errors": ["Against 9 binding energies of H, O and small molecules on Ru, Rh and Ir, derived from measurements, the mean absolute error was 0.33 eV (29% of the mean size) in rev-vdW-DF2, 0.49 (43%) in r²SCAN+rVV10, 0.33 (29%) in optB88-vdW and 0.29 (25%) in RPBE. In rev-vdW-DF2, all of them were too strong. RPBE's error is mostly that of NH₃ and two alkanes, which it binds too weakly or not at all. In rev-vdW-DF2, 7 differences between them of over 0.2 eV (0.61 on average) were 25% off, and 100% had the right sign. So rev-vdW-DF2 missed our pass mark (0.2 eV and 25%, with differences under 50% off and 85% right in sign). Trends between faces are barely tested. No measured case had a halogen, a precursor or a large ligand, or was on Mo or a compound.", "Against the 7 densest layers seen in vacuum on Ru and Rh, the mean absolute error was 0.10 of a layer (17% of the mean size) in rev-vdW-DF2, 0.14 (23%) in r²SCAN+rVV10, 0.10 (17%) in optB88-vdW and 0.08 (14%) in RPBE. Ours end where one more molecule binds by under 30 kT, partly at assumed temperatures, and Cl's and Br's were 56% and 31% too dense in rev-vdW-DF2, though slow sticking may limit the measured ones. Against 2 measured falls of binding with coverage on Ru, the mean absolute error was 0.18 eV (41% of the mean size) in rev-vdW-DF2, 0.15 (34%) in r²SCAN+rVV10, 0.18 (40%) in optB88-vdW and 0.07 (16%) in RPBE. So rev-vdW-DF2 met our pass mark (20% in the layers, and 0.2 eV and 50% in the falls). No measured case was of a large ligand, or on Mo or a compound.", "For 42 random fragments and faces, a search twice as long from another seed differed by 0.010 eV a copy on average over 216 counts (4% of their mean change with coverage), and 0.24 at worst, where no atom of the slab had moved by over 0.8 Å. Where one had, it was 0.037 eV a copy on average over 69 counts (11% of their mean change with coverage), and 0.23 at worst.", "In 54 random cases with no spin in the narrower cells, VASP's r²SCAN+rVV10 gave the changes in a copy's mean energy with coverage within 0.011 eV of this program's on average (2.4% of their mean size), and 0.05 eV at worst."], "search": "At each count the learned potential PET-MAD began 64 to 96 relaxations, of ordered and random arrangements and of changes to the lowest. Another learned potential also ranked the lowest, with short anneals. DFT relaxed up to 4 of each count, and a lower one may exist.", "reaction": "CH4(g) → CH* + 1.5 H2(g)", "how_to_read": "A further copy's energy is the mean for those added since the row before. Structures have z from the clean slab's highest atom. Distances between copies leave out H. Only the last listed copy vibrates, with everything else still, and it needn't be a typical one.", "clean_face_in_rev-vdW-DF2": {"sides_Å": [[10.04, 0.0], [-0.74, 10.01]], "repeats_of_its_smallest_cell": 3, "work_function_eV": 4.92, "highest_atoms_Å": "Mo 1.76 9.10 -2.03; Mo 5.35 5.76 -2.03; Mo 8.95 2.43 -2.03; Mo 5.74 2.58 -2.03; Mo 8.59 9.25 -2.03; Mo 2.15 5.92 -2.03; Si 4.12 0.83 -0.90; Si 6.97 7.51 -0.90; Si 0.53 4.17 -0.90; Mo 3.24 3.49 -1.02; Mo 6.84 0.16 -1.02; Mo -0.35 6.83 -1.02; Mo 1.40 1.51 -1.02; Mo 4.26 8.19 -1.02; Mo 7.85 4.85 -1.02; Si 0.16 9.18 0.00; Si 3.75 5.84 0.00; Si 7.34 2.50 0.00; Si 1.95 7.51 0.00; Si 5.55 4.17 0.00; Si 9.14 0.83 0.00"}, "layers": [{"copies": 1, "per_nm²": 1.0, "each_further_copy_eV": {"rev-vdW-DF2": 0.95, "r²SCAN+rVV10": 1.03, "optB88-vdW": 0.96, "RPBE": 1.32, "range": "0.37 eV, 35% of their mean size (0.08 eV without RPBE)", "signs": "agree"}, "in_rev-vdW-DF2": {"copies_by_their_bonds": {"C to 2 Mo and 1 Si": 1}, "bonds_to_the_slab_Å": {"C–Mo": "2.09", "C–Si": "1.94"}, "mean_bader_charge_e": -1.18, "work_function_eV": 4.83, "largest_move_of_a_slab_atom_Å": 0.13, "the_last_copy's_wavenumbers_cm-1": "371 421 590 658 691 3016", "structure_Å": "C 11.65 3.17 0.35; H 11.50 3.31 1.43"}}, {"copies": 4, "per_nm²": 4.0, "each_further_copy_eV": {"rev-vdW-DF2": 1.01, "r²SCAN+rVV10": 1.07, "optB88-vdW": 1.01, "RPBE": 1.32, "range": "0.31 eV, 28% of their mean size (0.06 eV without RPBE)", "signs": "agree"}, "mean_of_all_copies_eV": {"rev-vdW-DF2": 0.99, "r²SCAN+rVV10": 1.06, "optB88-vdW": 0.99, "RPBE": 1.32}, "in_rev-vdW-DF2": {"copies_by_their_bonds": {"C to 1 Mo and 2 Si": 2, "C to 2 Mo and 1 Si": 2}, "bonds_to_the_slab_Å": {"C–Mo": "2.07 to 2.32", "C–Si": "1.83 to 2.00"}, "to_the_nearest_other_copy_Å": "4.63 to 4.73", "mean_bader_charge_e": -1.41, "work_function_eV": 4.45, "largest_move_of_a_slab_atom_Å": 0.12, "the_last_copy_is_bonded": "C to 1 Mo and 2 Si", "the_last_copy's_wavenumbers_cm-1": "290 542 647 693 821 3084", "structure_Å": "C 7.59 1.02 0.98; H 7.28 0.67 1.97; C 8.06 6.50 0.39; H 7.90 6.65 1.46; C 1.62 3.16 0.37; H 1.39 3.37 1.42; C 3.45 7.37 0.98; H 3.77 7.70 1.97"}}, {"copies": 6, "per_nm²": 6.0, "each_further_copy_eV": {"rev-vdW-DF2": 1.08, "r²SCAN+rVV10": 1.16, "optB88-vdW": 1.09, "RPBE": 1.45, "range": "0.37 eV, 31% of their mean size (0.08 eV without RPBE)", "signs": "agree"}, "mean_of_all_copies_eV": {"rev-vdW-DF2": 1.02, "r²SCAN+rVV10": 1.1, "optB88-vdW": 1.03, "RPBE": 1.36}, "in_rev-vdW-DF2": {"copies_by_their_bonds": {"C to 2 Mo and 1 Si": 3, "C to 1 Mo and 2 Si": 3}, "bonds_to_the_slab_Å": {"C–Mo": "2.07 to 2.31", "C–Si": "1.83 to 1.97"}, "to_the_nearest_other_copy_Å": "2.91", "mean_bader_charge_e": -1.41, "work_function_eV": 4.28, "largest_move_of_a_slab_atom_Å": 0.19, "the_last_copy_is_bonded": "C to 1 Mo and 2 Si", "the_last_copy's_wavenumbers_cm-1": "301 557 702 703 842 3089", "structure_Å": "C 8.01 6.52 0.36; H 7.83 6.69 1.43; C 1.57 3.19 0.36; H 1.39 3.35 1.43; C 3.34 7.24 1.04; H 3.63 7.58 2.04; C 4.42 9.86 0.36; H 4.24 10.03 1.43; C 0.49 0.57 1.04; H 0.78 0.91 2.04; C 6.93 3.90 1.04; H 7.23 4.25 2.04"}}, {"copies": 8, "per_nm²": 8.0, "each_further_copy_eV": {"rev-vdW-DF2": 1.71, "r²SCAN+rVV10": 1.78, "optB88-vdW": 1.7, "RPBE": 2.08, "range": "0.38 eV, 21% of their mean size (0.08 eV without RPBE)", "signs": "agree"}, "mean_of_all_copies_eV": {"rev-vdW-DF2": 1.19, "r²SCAN+rVV10": 1.27, "optB88-vdW": 1.2, "RPBE": 1.54}, "in_rev-vdW-DF2": {"copies_by_their_bonds": {"C to 1 Mo and 2 Si": 5, "C to 2 Mo and 1 Si": 3}, "bonds_to_the_slab_Å": {"C–Mo": "2.05 to 2.30", "C–Si": "1.80 to 1.98"}, "to_the_nearest_other_copy_Å": "2.74 to 2.85", "mean_bader_charge_e": -1.49, "work_function_eV": 4.21, "largest_move_of_a_slab_atom_Å": 0.19, "the_last_copy_is_bonded": "C to 1 Mo and 2 Si", "the_last_copy's_wavenumbers_cm-1": "371 574 698 725 780 3072", "structure_Å": "C 6.89 4.09 1.05; H 7.12 4.45 2.05; C 4.39 9.84 0.35; H 4.18 10.00 1.42; C 7.53 0.97 1.04; H 7.20 0.70 2.05; C 7.97 6.53 0.36; H 7.77 6.71 1.42; C 0.38 7.62 1.05; H 0.06 7.36 2.06; C 1.62 3.27 0.35; H 1.47 3.48 1.42; C 3.56 7.20 1.03; H 3.87 7.50 2.03; C 0.66 0.75 1.04; H 0.87 1.08 2.06"}}, {"copies": 10, "per_nm²": 9.9, "each_further_copy_eV": {"rev-vdW-DF2": 2.06, "r²SCAN+rVV10": 2.17, "optB88-vdW": 2.13, "RPBE": 2.61, "range": "0.55 eV, 25% of their mean size (0.11 eV without RPBE)", "signs": "agree"}, "mean_of_all_copies_eV": {"rev-vdW-DF2": 1.37, "r²SCAN+rVV10": 1.45, "optB88-vdW": 1.38, "RPBE": 1.76}, "in_rev-vdW-DF2": {"copies_by_their_bonds": {"C to 1 Mo and 2 Si": 5, "C to 2 Mo and 1 Si": 3, "C to 2 Mo and 2 Si": 2}, "bonds_to_the_slab_Å": {"C–Mo": "2.02 to 2.38", "C–Si": "1.77 to 2.07"}, "to_the_nearest_other_copy_Å": "2.68 to 3.06", "mean_bader_charge_e": -1.51, "work_function_eV": 4.02, "largest_move_of_a_slab_atom_Å": 0.29, "the_last_copy_is_bonded": "C to 2 Mo and 1 Si", "the_last_copy's_wavenumbers_cm-1": "395 496 673 783 797 3011", "structure_Å": "C 6.94 4.13 1.03; H 7.22 4.47 2.02; C 5.96 8.45 0.36; H 6.19 8.26 1.42; C 7.49 0.94 1.02; H 7.27 0.59 2.03; C 3.57 7.08 1.10; H 3.97 7.37 2.07; C 0.66 0.73 1.04; H 0.89 1.06 2.05; C 1.67 3.13 0.41; H 1.50 3.30 1.48; C 2.83 9.46 -0.03; H 2.66 9.70 1.04; C 4.66 2.37 0.01; H 4.86 2.02 1.03; C 0.41 7.62 1.07; H 0.13 7.30 2.07; C -0.62 5.21 0.41; H -0.45 5.03 1.48"}}, {"copies": 12, "per_nm²": 11.9, "each_further_copy_eV": {"rev-vdW-DF2": 2.66, "r²SCAN+rVV10": 2.83, "optB88-vdW": 2.68, "RPBE": 3.22, "range": "0.56 eV, 20% of their mean size (0.17 eV without RPBE)", "signs": "agree"}, "mean_of_all_copies_eV": {"rev-vdW-DF2": 1.58, "r²SCAN+rVV10": 1.68, "optB88-vdW": 1.6, "RPBE": 2.0}, "in_rev-vdW-DF2": {"copies_by_their_bonds": {"C to 1 Mo and 2 Si": 6, "C to 2 Mo and 1 Si": 3, "C to 3 Mo and 1 Si": 2, "C to 2 Mo and 3 Si": 1}, "bonds_to_the_slab_Å": {"C–Mo": "2.00 to 2.52", "C–Si": "1.77 to 2.21"}, "to_the_nearest_other_copy_Å": "2.61 to 2.81", "mean_bader_charge_e": -1.5, "work_function_eV": 4.04, "largest_move_of_a_slab_atom_Å": 0.39, "the_last_copy_is_bonded": "C to 1 Mo and 2 Si", "the_last_copy's_wavenumbers_cm-1": "392 604 701 717 777 3070", "structure_Å": "C 9.62 3.19 -0.17; H 9.56 3.11 0.92; C 7.13 3.94 1.05; H 7.47 4.21 2.05; C 0.56 0.84 1.01; H 0.84 1.10 2.03; C 5.78 7.60 -0.11; H 5.80 7.39 0.97; C 3.42 7.41 1.08; H 3.85 7.82 1.99; C 2.88 1.99 0.39; H 3.09 1.78 1.45; C 8.33 6.22 0.38; H 8.02 6.43 1.42; C 0.24 7.83 1.15; H -0.13 7.54 2.13; C 3.99 4.26 1.06; H 3.75 3.85 2.05; C 1.47 5.61 -0.04; H 1.37 5.17 0.96; C 4.29 9.89 0.33; H 4.17 10.01 1.41; C 7.45 0.81 1.04; H 7.17 0.56 2.06"}}, {"copies": 14, "per_nm²": 13.9, "mean_of_all_copies_eV": {"rev-vdW-DF2": 1.74, "r²SCAN+rVV10": 1.87, "optB88-vdW": 1.75, "RPBE": 2.21}, "in_rev-vdW-DF2": {"copies_by_their_bonds": {"C to 1 Mo and 2 Si": 7, "C to 2 Mo and 2 Si": 4, "C to 2 Mo and 1 Si": 2, "C to 2 Mo": 1}, "bonds_to_the_slab_Å": {"C–Mo": "1.97 to 2.35", "C–Si": "1.77 to 2.10"}, "to_the_nearest_other_copy_Å": "2.55 to 2.86", "mean_bader_charge_e": -1.51, "work_function_eV": 3.88, "largest_move_of_a_slab_atom_Å": 1.49, "the_last_copy_is_bonded": "C to 1 Mo and 2 Si", "the_last_copy's_wavenumbers_cm-1": "388 655 713 800 832 3049", "structure_Å": "C 0.30 0.63 0.90; H 0.77 0.78 1.88; C 2.64 0.14 -0.09; H 2.96 0.34 0.95; C 9.23 3.38 -0.06; H 9.51 3.55 1.00; C 1.18 5.62 -0.07; H 1.05 5.25 0.96; C 4.72 2.29 -0.07; H 4.58 2.06 1.00; C 4.69 9.56 0.27; H 4.52 9.77 1.33; C 8.33 6.23 0.33; H 8.15 6.39 1.40; C 0.10 7.83 1.23; H 0.07 7.10 2.04; C 7.33 1.25 1.06; H 7.15 0.79 2.03; C 3.18 7.67 1.04; H 3.64 7.89 2.01; C 6.79 4.31 1.11; H 7.29 4.50 2.07; C 7.05 8.59 0.65; H 6.41 8.45 1.54; C 2.01 2.74 0.54; H 1.85 2.84 1.63; C 3.77 4.63 1.12; H 3.59 4.22 2.12"}}, {"copies": 15, "per_nm²": 14.9, "mean_of_all_copies_eV": {"rev-vdW-DF2": 1.8, "r²SCAN+rVV10": 1.93, "optB88-vdW": 1.81, "RPBE": 2.28}, "in_rev-vdW-DF2": {"copies_by_their_bonds": {"C to 1 Mo and 2 Si": 7, "C to 2 Mo and 2 Si": 5, "C to 2 Mo and 1 Si": 2, "C to 2 Mo": 1}, "bonds_to_the_slab_Å": {"C–Mo": "1.96 to 2.34", "C–Si": "1.76 to 2.06"}, "to_the_nearest_other_copy_Å": "2.54 to 2.85", "mean_bader_charge_e": -1.52, "work_function_eV": 3.84, "largest_move_of_a_slab_atom_Å": 1.43, "the_last_copy_is_bonded": "C to 2 Mo and 2 Si", "the_last_copy's_wavenumbers_cm-1": "475 517 630 663 803 2907", "structure_Å": "C 0.35 0.66 0.91; H 0.81 0.84 1.89; C 2.63 0.16 -0.08; H 3.01 0.39 0.93; C 9.29 3.33 -0.07; H 9.54 3.50 1.00; C 1.13 5.64 -0.04; H 0.95 5.21 0.96; C 4.73 2.28 -0.05; H 4.60 2.03 1.02; C 4.69 9.58 0.26; H 4.54 9.80 1.32; C 8.31 6.21 0.31; H 8.14 6.37 1.38; C 0.09 7.82 1.24; H 0.07 7.09 2.05; C 7.36 1.22 1.07; H 7.21 0.75 2.04; C 3.12 7.68 1.10; H 3.62 7.92 2.05; C 6.84 4.23 1.07; H 7.31 4.43 2.03; C 7.14 8.73 0.63; H 6.52 8.59 1.53; C 2.03 2.75 0.50; H 1.86 2.85 1.59; C 3.72 4.61 1.13; H 3.50 4.15 2.10; C 5.41 6.72 -0.05; H 5.60 6.92 1.02"}}], "denser_layers": "With 16 copies PET-MAD's relaxations left no such layer: two copies came within bonding distance (32 starts). DFT didn't try that count. So the last row is where the search ended, and a real layer may saturate before or after it.", "lower_structures": ["In rev-vdW-DF2, with 10 in the cell, a start in which two copies came within bonding distance ended 0.12 eV a cell lower, so that layer is at best metastable.", "In rev-vdW-DF2, with 12 in the cell, a start in which two copies came within bonding distance ended 0.96 eV a cell lower, so that layer is at best metastable."], "whether_the_methods_agree_on_further_copies": {"margin_eV": 0.05, "on_each_member's_sign": {"agree": 6, "disagree": 0}, "on_each_pair's_order": {"agree": 14, "disagree": 0, "too_close_to_tell": 1}}, "doubts": ["Some of these results are doubtful; see the notes after them."], "notes_on_the_results": {"doubts": ["With 14, 15 in the cell, atoms of the slab move by up to 1.5 Å, which the listed structures don't show. So those energies include a lifting of atoms or a rebuilding of the face, which wasn't searched for itself. They can lie several eV a cell above the lowest, so no further copy's energy is listed between such a row and the next."]}, "run_times": ["a search for a fragment's layers with the learned potential PET-MAD (90 atoms): 1,703 s on 16 vCPUs (AMD EPYC).", "anneals by molecular dynamics, and relaxations with a learned potential, and not DFT, 8 runs (56 to 84 atoms): 21 to 102 s each on one shared H100.", "relaxations with a learned potential, and not DFT, 8 runs (56 to 84 atoms): 1 to 2 s each on one shared H100.", "rev-vdW-DF2 relaxation of a slab in our DFT code, 32 runs (54 to 84 atoms): 20 to 253 s each on 16 vCPUs (AMD EPYC, Intel Xeon).", "rev-vdW-DF2 single point on a slab in our DFT code, with a search for lower electronic states, 10 runs (54 to 84 atoms): 14 to 869 s each on 16 vCPUs (AMD EPYC, Intel Xeon).", "r²SCAN+rVV10 single point on a slab in our DFT code, with a search for lower electronic states, 9 runs (54 to 84 atoms): 84 to 285 s each on 16 vCPUs (AMD EPYC, Intel Xeon).", "optB88-vdW single point on a slab in our DFT code, with a search for lower electronic states, 9 runs (54 to 84 atoms): 19 to 115 s each on 16 vCPUs (AMD EPYC, Intel Xeon).", "RPBE single point on a slab in our DFT code, with a search for lower electronic states, 9 runs (54 to 84 atoms): 16 to 147 s each on 16 vCPUs (AMD EPYC, Intel Xeon).", "rev-vdW-DF2 force constants of an adsorbate by finite differences in our DFT code, 8 runs (56 to 84 atoms): 110 to 370 s each on 16 vCPUs (AMD EPYC, Intel Xeon)."]}